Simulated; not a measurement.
{"material": "amorphous Sb₅₀Se₅₀", "family": "infrared chalcogenide glasses", "design": {"base": "Se", "second": "Sb", "second_percent": 50, "third": null, "third_percent": 0, "fourth": null, "fourth_percent": 0}, "nominal_atomic_percent": {"Sb": 50.0, "Se": 50.0}, "method": "One cell of this glass, which learned potentials quenched from the melt and DFT then relaxed. One cell's values scatter about the glass's. The melts were cooled under a load, which was chosen to bring six trial glasses near their measured densities. So fast a quench leaves more disorder than a real glass has, and the composition may really crystallise or unmix. VASP then calculated the cells in r²SCAN+rVV10 at one k-point, without spin. A cell counts as relaxed if no force is over 0.15 eV/Å. A learned potential proposes how the ions follow a strain or a field, and directions in which it slides are pinned. That can leave one cell's modulus a fifth too high. The moduli are Voigt's averages, an upper bound. Neighbours are counted within 0.4 Å of the sum of their covalent radii but not across four-membered rings, and their means are over the atoms. The mean bond length averages each kind of bond's median. The formation energy is from the elements' crystals and molecules, whose runs had their own cutoff and k-meshes, with no correction. The electrons' responses are plain r²SCAN's. The spectrum is of independent electrons on a finer mesh, with the empty bands raised by HSE06's shift. Tauc's line is fitted where α is 100,000 to 400,000 per cm. The index is at 1550 nm, from that spectrum alone. The index leaves out the defects' absorption, below the Tauc gap or under 0.25 eV in r²SCAN. A nearly gapless cell's index can be a fifth from the others'.", "check_against_measurements": {"summary": "Against measurements on chalcogenide films and glasses, this method's mean error, and its root-mean-square error in a change, were: density 3% low and 4% (32 cases, and 1 with no value); Young's modulus 14% low and 20% (32 cases); index 7% high and 11% (18 cases); dielectric constant κ 4% high and 24% (8 cases, and 2 with no value); Tauc gap 22% low and 29% (27 cases). Over amorphous materials of all sorts, they were 1% high and 2% for 50 bond lengths, and 1% high and 13% for 53 coordination numbers. Between like materials the Tauc gap did no better than predicting no change. There were too few cases to judge dielectric constant κ. No formation energy or thermal conductivity was compared.", "properties": {"density": {"bar": "met", "least_change_taken_as_resolved": "10%"}, "Young's modulus": {"bar": "missed, with an error in a change of 20%, against a bar of 13% and 44% for predicting no change", "least_change_taken_as_resolved": "22%"}, "refractive index": {"bar": "missed, with an error in a change of 11%, against a bar of 3.5% and 22% for predicting no change", "least_change_taken_as_resolved": "13%"}, "mean bond length": {"bar": "missed, with an error in a change of 2.7% among films, against a bar of 2% and 22% for predicting no change", "least_change_taken_as_resolved": "4%"}, "mean coordination number": {"bar": "missed, with an error in a change of 13% (15% among films), against a bar of 10% and 69% for predicting no change", "least_change_taken_as_resolved": "17%"}}, "failed": {"Tauc gap, between like materials": "an error in a change of 29%, against a bar of 9% and 24% for predicting no change"}}, "atoms_in_the_cell": {"Sb": 50, "Se": 50}, "density_g_per_cm3": 5.376, "youngs_modulus_gpa": 20.793, "mean_coordination": 2.62, "mean_bond_length_angstrom": 2.701, "formation_energy_ev_per_atom": -0.126, "refractive_index": 3.92, "tauc_gap_ev": 0.857, "bulk_modulus_gpa": 17.021, "shear_modulus_gpa": 8.02, "hse06_gap_between_levels_at_gamma_ev": 1.012, "failures": ["It gave no response to a field. The electrons didn't reach self-consistency."], "structure_from_the_learned_potential": {"cubic_cell_side_angstrom": 14.35, "positions_angstrom": {"Sb": [[10.947, 5.094, 8.15], [10.06, 0.391, 7.457], [8.098, 2.281, 6.482], [9.698, 12.809, 0.28], [0.169, 13.858, 13.14], [7.036, 6.784, 13.338], [9.13, 3.294, 2.589], [0.721, 8.236, 7.861], [3.646, 5.716, 6.913], [11.791, 11.225, 6.199], [12.049, 2.879, 14.172], [8.17, 12.28, 2.715], [10.156, 10.183, 3.973], [1.054, 3.904, 9.661], [1.218, 10.946, 1.634], [1.457, 0.428, 2.479], [0.583, 3.658, 5.27], [11.577, 2.364, 8.891], [3.633, 2.854, 14.025], [4.938, 12.066, 9.656], [11.517, 3.655, 4.321], [12.763, 5.456, 2.464], [0.049, 8.68, 4.256], [6.059, 11.799, 5.27], [0.25, 4.838, 13.095], [3.568, 0.243, 9.182], [7.495, 13.228, 8.831], [6.473, 6.341, 9.028], [7.506, 0.207, 13.723], [8.282, 8.101, 4.995], [7.362, 8.877, 7.914], [3.202, 7.573, 14.233], [5.365, 3.597, 10.413], [0.528, 9.785, 11.952], [14.139, 13.707, 8.223], [10.158, 9.752, 10.23], [10.589, 13.384, 11.615], [5.543, 0.988, 3.531], [5.913, 3.183, 1.767], [8.36, 0.897, 4.022], [12.373, 10.299, 0.702], [4.725, 10.995, 0.162], [1.879, 6.317, 11.11], [2.008, 11.43, 6.125], [9.574, 4.081, 11.75], [4.007, 4.844, 3.106], [8.332, 10.778, 13.146], [8.963, 7.417, 1.14], [12.028, 6.949, 12.338], [7.252, 9.863, 1.309]], "Se": [[7.817, 6.243, 3.241], [8.66, 0.792, 11.297], [13.678, 13.723, 1.346], [13.386, 2.918, 2.074], [7.259, 4.144, 12.967], [6.065, 9.356, 4.284], [10.076, 1.542, 0.904], [1.24, 2.564, 12.501], [12.913, 8.207, 6.324], [5.98, 13.468, 1.731], [6.237, 5.334, 6.641], [10.637, 9.139, 13.568], [3.056, 0.409, 0.462], [6.132, 12.511, 12.632], [2.677, 12.528, 3.137], [13.887, 11.416, 4.643], [4.486, 9.194, 12.627], [0.92, 10.794, 8.443], [6.208, 0.668, 7.436], [3.134, 3.093, 4.974], [12.503, 0.723, 11.666], [7.466, 9.989, 10.233], [0.39, 5.222, 7.406], [1.754, 14.051, 6.553], [10.878, 12.128, 9.275], [10.744, 5.129, 0.211], [13.088, 11.644, 12.505], [3.505, 3.502, 8.466], [14.26, 8.542, 14.227], [13.893, 1.916, 7.804], [11.842, 8.529, 2.832], [4.707, 1.223, 11.401], [4.553, 10.921, 7.314], [9.627, 6.704, 11.351], [4.095, 5.302, 12.031], [9.869, 5.163, 5.827], [8.732, 4.052, 9.194], [3.162, 9.176, 2.017], [4.041, 7.463, 8.825], [2.194, 4.301, 1.292], [0.677, 5.868, 3.841], [11.574, 13.857, 5.538], [1.364, 13.743, 10.343], [2.313, 8.467, 5.764], [12.846, 4.629, 11.049], [5.337, 6.669, 1.013], [9.968, 8.553, 7.938], [2.077, 11.693, 13.644], [8.2, 11.743, 6.673], [13.006, 8.514, 10.373]]}}, "structure_relaxed_by_dft": {"cubic_cell_side_angstrom": 14.581, "positions_angstrom": {"Sb": [[10.992, 4.992, 8.298], [10.13, 0.36, 7.561], [8.107, 2.2, 6.58], [9.884, 13.102, 0.313], [0.221, 14.058, 13.268], [7.189, 6.918, 13.575], [9.358, 3.437, 2.687], [0.599, 8.421, 7.996], [3.833, 5.898, 7.096], [11.943, 11.439, 6.241], [12.172, 2.969, 14.422], [8.337, 12.516, 2.721], [10.415, 10.421, 3.925], [1.11, 3.916, 9.769], [1.318, 11.168, 1.539], [1.686, 0.414, 2.349], [0.788, 3.812, 5.365], [11.732, 2.281, 9.024], [3.793, 2.862, 14.25], [4.894, 12.272, 9.711], [11.676, 3.52, 4.489], [12.907, 5.399, 2.643], [14.578, 8.82, 4.343], [6.161, 12.129, 5.48], [0.268, 4.771, 13.207], [3.684, 0.312, 9.266], [7.547, 13.319, 8.976], [6.597, 6.36, 9.337], [7.642, 0.224, 13.966], [8.445, 8.484, 5.091], [7.467, 8.891, 8.173], [3.359, 7.835, 14.421], [5.399, 3.72, 10.682], [0.359, 9.925, 12.198], [14.388, 14.001, 8.391], [10.2, 9.979, 10.492], [10.802, 13.636, 11.877], [5.653, 1.038, 3.552], [5.967, 3.247, 1.806], [8.494, 0.999, 4.022], [12.553, 10.267, 0.795], [4.845, 11.328, 0.124], [1.856, 6.322, 11.271], [1.974, 11.595, 6.193], [9.668, 4.158, 11.961], [3.995, 4.913, 3.012], [8.549, 11.061, 13.391], [9.08, 7.685, 1.214], [12.179, 6.989, 12.514], [7.352, 10.127, 1.298]], "Se": [[7.996, 6.601, 3.391], [8.829, 0.762, 11.592], [14.081, 13.99, 1.294], [13.505, 2.899, 2.121], [7.39, 4.258, 13.269], [6.252, 9.735, 4.329], [10.192, 1.651, 0.961], [1.398, 2.587, 12.536], [13.059, 8.324, 6.385], [6.146, 13.723, 1.773], [6.42, 5.456, 6.895], [10.788, 9.287, 13.798], [3.185, 0.362, 0.261], [6.287, 12.715, 12.823], [2.785, 12.704, 3.086], [14.048, 11.53, 4.645], [4.781, 9.394, 12.901], [0.954, 10.981, 8.53], [6.257, 0.393, 7.37], [3.356, 3.317, 5.08], [12.751, 0.74, 11.893], [7.493, 10.07, 10.466], [0.62, 5.344, 7.487], [1.706, 14.205, 6.645], [10.97, 12.319, 9.52], [10.987, 5.26, 0.203], [13.263, 11.848, 12.836], [3.626, 3.631, 8.677], [14.44, 8.611, 14.462], [13.967, 1.926, 7.779], [11.97, 8.543, 2.913], [4.844, 1.172, 11.465], [4.574, 11.112, 7.377], [9.769, 6.753, 11.508], [4.095, 5.449, 12.238], [9.917, 4.959, 5.954], [8.804, 3.983, 9.407], [3.26, 9.375, 1.985], [4.222, 7.591, 9.051], [2.176, 4.205, 1.223], [0.671, 5.926, 3.827], [11.546, 14.023, 5.574], [1.417, 14.114, 10.453], [2.224, 8.575, 5.941], [13.066, 4.772, 11.152], [5.442, 6.744, 0.975], [10.083, 8.729, 8.185], [2.178, 11.842, 13.773], [8.242, 11.729, 6.951], [13.085, 8.743, 10.618]]}}, "run_times": ["melt and quench on a learned NEP in LAMMPS, and an anneal on PET-MAD-S 1.6, 6 runs (100 atoms): 675 to 1,226 s each on 4 vCPUs (AMD EPYC, Intel Xeon).", "r²SCAN+rVV10 relaxation in VASP, 5 runs (100 atoms): 433 to 1,209 s each on 16 vCPUs (AMD EPYC, Intel Xeon).", "r²SCAN response to a field in VASP, 2 runs (100 atoms): 1,464 to 2,997 s each on 16 vCPUs (AMD EPYC, Intel Xeon).", "r²SCAN+rVV10 force constants in VASP, 2 runs (100 atoms): 423 to 739 s each on 16 vCPUs (AMD EPYC, Intel Xeon).", "r²SCAN+rVV10 elastic constants in VASP, 5 runs (100 atoms): 713 to 1,429 s each on 16 vCPUs (AMD EPYC, Intel Xeon).", "HSE06 levels in VASP, 3 runs (100 atoms): 148 to 236 s each on 16 vCPUs (AMD EPYC, Intel Xeon).", "r²SCAN optical spectrum in VASP, 3 runs (100 atoms): 549 to 749 s each on 16 vCPUs (AMD EPYC, Intel Xeon).", "r²SCAN response to a field in VASP, with no result: 5,948 s on 16 vCPUs (AMD EPYC)."]}